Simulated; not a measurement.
{"formula": "Sc2AuZn", "space_group": "P4/mmm", "property": "optical response and colour of a metal", "method": {"name": "r²SCAN", "program": "dft", "known_error": "In our tests on 21 metals, its reflectance near 633 nm missed the measured one by 4 percentage points in the median, but by 19 to 28 in copper, TiN and AuAl₂, and in an earlier test by 38 in VN."}, "notes": ["The spectrum is that of independent particles, without local fields or spin–orbit coupling. The free electrons' damping isn't calculated, but taken as 0.1 eV. The transitions between bands are smeared by 0.1 eV, and their lifetimes, which would smooth peaks and dips, are left out.", "A reflectance is a flat surface's at normal incidence, and the colour is that of its mirror reflection in daylight. They and ε are means over polarisations. The film is free-standing and has that mean ε, and the sunlight is AM1.5G. The sphere is far smaller than the wavelength, and a value for a range is a mean over photon energy.", "r²SCAN puts the filled d bands of Au too high, so any transitions from them begin too low, in a true metal by some tenths of an eV.", "The lowest plasmon is taken as the first energy at which ε₁ rises through zero with an ε₂ under 2, or under 5 if that zero is sharp. The strongest peak of energy loss can lie far higher. Over 8 eV ε₁ often grazes zero, so the plasmon can be many eV wide, and another zero could have counted. Its energy hasn't been tested against measurement."], "values": {"unscreened_plasma_energy_of_free_electrons_eV": 4.17, "least_unscreened_plasma_energy_over_polarisations_eV": 3.06, "polarisation_of_plasmon_and_onset": "across c", "lowest_plasmon_eV": 12.57, "interband_onset_eV": null, "reflectance_percent": {"450 nm": 40, "550 nm": 41, "633 nm": 48, "650 nm": 49}, "permittivity_at_633_nm": {"ε1": -2.0, "ε2": 11}, "interband_ε2": {"0.5 eV": 50, "0.75 eV": 57, "1 eV": 27, "1.25 eV": 19, "1.5 eV": 15, "2 eV": 10, "3 eV": 9.6, "5 eV": 8.0}, "plasmonic_quality_−ε1/ε2_at_633_nm": 0.18, "colour_CIELAB": {"L*": 71, "a*": 5, "b*": 3, "C*": 5}, "sunlight_absorbed_by_an_opaque_piece_percent": 45, "daylight_through_a_10_nm_film_percent": 40, "width_of_hyperbolic_range_eV": 0.0, "absorption_of_a_small_sphere_in_water_um2_per_um3": {"400 to 700 nm": 22, "700 to 1350 nm": 7.8}, "mean_interband_ε2_from_800_to_2500_nm": 34}, "structure": {"cell": {"a": 3.377, "c": 6.611}, "sites": [["Sc", "2g", 0, 0, 0.2535], ["Au", "1c", 0.5, 0.5, 0], ["Zn", "1d", 0.5, 0.5, 0.5]], "relaxed_in": "r²SCAN", "starting_structure": "a calculated one from the Open Quantum Materials Database"}, "ground_state": {"method": "r²SCAN", "program": "dft", "energy_above_hull_meV_per_atom": 6, "magnetic_order": "none"}, "notes_on_the_results": {"notes": ["The free electrons' plasma energy is 4.17 eV (4.6 across c and 3.1 along c). The plasmon is given for light polarised across c, where the crystal conducts best. That polarisation's ε₁ first rises through zero at 2.16 eV, but with an ε₂ of 9.8 that is too damped to count as a plasmon. The lowest zero that is sharp, or has little loss, is the plasmon at 12.57 eV.", "Up to 8 eV, the mean ε₂ of the transitions between bands has local peaks of 61 at 0.7 eV and 12 at 5.9 eV. For light polarised across c, the ε₂ of the transitions between bands is already over 1 at 0.3 eV, the lowest energy that is looked at, so no onset is given. A clear window, in which it stays under 1 just above the plasmon, is looked for only where the plasmon lies under 5 eV.", "At 633 nm, depending on the polarisation, it reflects 47% across c and 50% along c, a contrast of 3 points.", "The absorption of a small sphere of it in water has no strong, clear peak between 0.5 and 5 eV, but rises to 47 μm² per μm³ by 5 eV. The sphere's plasmon needs ε₁ near −3.5 and a small ε₂.", "From 0.35 eV to 0.73 eV, ε₁ is negative for one polarisation and positive for another, and that is the widest of several such stretches. But to count as hyperbolic it has to be larger in size than ε₂ in both, and no such range is 0.05 eV wide. Within that stretch it comes nearest at 0.52 eV, where ε is −44 + 62i across c and 37 + 68i along c.", "The remaining notes are on the crystal's structure and ground state.", "The crystal lies 6 meV per atom above another structure of this formula, one from OQMD in space group P4/mmm too but with its atoms arranged differently."]}, "run_times": {"this_property": ["r²SCAN single point with independent-particle optics (4 atoms, 810 k-points, 405-point k-mesh for the optics, 61 bands, k·p interpolation between the k-points): 31 s on 4 vCPUs (AMD EPYC)."]}}